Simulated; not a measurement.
{"material": "amorphous SiO₂/largely crystalline HfO₂ with an oxide layer of 75% In and 25% V", "family": "dipole layers between amorphous silica and largely crystalline hafnia", "design": {"dopant": "In", "codopant": "V", "share": 25}, "added_cations_1e14_per_cm2": {"In": 5.44, "V": 1.81}, "method": "Learned potentials made this structure. NEP89 quenched the two films, and PET-MAD relaxed them, and then, with every mass set to 25 u, melted the middle of the stack at 5000 K, held it at 3200 K for 4.5 ps, cooled it to 1400 K in 9 ps and then to 100 K, and relaxed it. r²SCAN at 500 eV (PAW, Γ point, dipole correction) then relaxed it for up to 12 steps, towards 0.12 eV/Å. Atoms tagged 0 stayed where the potentials put them, and those tagged 2 moved as one body. The undoped stacks' and crystalline oxides' values were calculated beforehand in the DFT code, with the same PAW files. A threshold shift is the vacuum step of a blank, which is the same stack with a layer of HfO₂, less this stack's.", "check_against_measurements": "This method missed its check: for six elements, differences between mean shifts were 0.32 V off, where 0.25 was allowed and predicting no change gives 0.44. That supports a large change's direction, and not its size. The other quantities are unchecked. No measured shift was compared for In. No measured shift was compared for V.", "limits": "There is no silicon channel, gate metal or fixed charge, and the layer was put at the interface by hand. The potentials have no explicit long-range electrostatics. PET-MAD's energies favour large dipoles more than r²SCAN's do, so it probably exaggerates differences between layers. The slab's free faces can set its gap. The melt's height is fixed by an assumed volume for each oxide, which the added thickness mostly repeats.", "note": "This is one small glass. Its step scatters from glass to glass by 0.6 to 1.2 V, depending on the layer, so only the mean of many is a prediction. A state's shares are as the DFT code divides it among the atoms, and another division would give other shares.", "zero_of_the_shifts": "The blank only adds HfO₂ to HfO₂, which should shift nothing, yet its vacuum step lies 0.26 ± 0.05 V from that of the stack with no layer, for an unknown cause. So the zero of these shifts is unsure by about that much, and those from the blank were mostly more negative than the measured ones. This layer's mean shift is negative from the blank and positive from the stack with no layer, so the calculation doesn't show which way it moves a threshold.", "threshold_shift_of_all_cells_V": {"mean": -0.093, "standard_error": 0.066, "cells": 123, "mean_from_the_stack_with_no_layer": 0.174}, "r2SCAN": {"vacuum_step_hafnia_less_silica_eV": -0.993, "slab_gap_eV": 2.733, "highest_filled_state_shares": {"O": 0.96, "Si": 0.0, "Hf": 0.04, "V": 0.0, "In": 0.0}, "lowest_empty_state_shares": {"O": 0.29, "Si": 0.01, "Hf": 0.01, "V": 0.66, "In": 0.04}, "threshold_shift_V": -0.005, "largest_force_left_eV_per_angstrom": 0.089, "dopants": {"In": {"effective_coordination_number": 4.55, "oxygen_bond_angstrom": 2.107, "share_of_its_oxygens_on_Si": 0.48, "share_of_its_oxygens_on_Hf": 0.57}, "V": {"effective_coordination_number": 3.69, "oxygen_bond_angstrom": 1.702, "share_of_its_oxygens_on_Si": 0.25, "share_of_its_oxygens_on_Hf": 0.38}}, "Si_O_Si_bridges": 40, "oxygens_on_one_Si": 16, "O_O_bonds": 0}, "structure_from_the_learned_potentials": {"cell_angstrom": [10.5, 10.5, 30.0], "elements": "O O Si Si Si Si O Si O O O Si O O O O O O O O Si Si Si Si O O O O O O O Si O O O O O O Si O Si O O O Si Si Si Si O O Si Si Si O O O Si O O O O O O Si Si Si O O O O O O Hf O O O Hf O Hf O O Hf Hf O Hf O O O O Hf O Hf Hf O O O O O O O O O O O O O O O O Hf O O Hf Hf O Hf O O O O Hf Hf Hf O Hf Hf Hf Hf O O O O O O Hf O O O O Hf Hf O O Hf O V In O O In O O O In O O O O In O O O In O In V", "tags": "0100001111100111010100100100001000100110110110111110111110110001001100001121112222212221222111221122212121111112122221121212122112112221121121211111111111111111111111", "positions_angstrom": [[1.488, 1.186, 7.289], [3.928, 1.482, 10.359], [5.208, 3.607, 6.633], [2.001, 6.512, 8.854], [0.108, 1.765, 7.984], [2.524, 10.424, 7.063], [10.23, 3.266, 11.645], [8.976, 10.441, 12.731], [3.881, 2.974, 12.743], [4.799, 8.347, 17.682], [8.23, 1.153, 13.486], [10.142, 4.735, 8.283], [2.964, 9.984, 8.582], [10.016, 8.308, 10.113], [4.678, 9.507, 10.523], [9.136, 9.281, 13.891], [0.076, 7.246, 5.49], [0.767, 8.235, 12.442], [6.92, 10.474, 6.502], [7.602, 9.156, 18.993], [5.449, 0.636, 6.836], [6.545, 5.991, 6.775], [6.74, 4.328, 11.99], [3.738, 6.014, 6.498], [5.057, 3.62, 8.25], [6.532, 3.924, 10.444], [7.717, 6.801, 6.019], [5.443, 2.107, 6.156], [2.614, 6.814, 5.665], [1.752, 9.341, 6.131], [2.002, 7.145, 10.349], [5.653, 4.68, 9.313], [9.348, 0.839, 7.474], [1.266, 7.563, 7.858], [7.582, 7.503, 10.643], [9.539, 5.99, 7.463], [3.376, 6.123, 8.083], [8.753, 8.272, 16.511], [9.567, 4.652, 11.147], [9.103, 8.836, 6.604], [2.091, 0.912, 17.614], [0.226, 1.653, 9.613], [10.342, 3.314, 7.503], [10.296, 0.61, 12.106], [7.523, 2.459, 14.081], [9.23, 7.217, 6.419], [3.44, 1.632, 11.906], [9.246, 8.045, 14.969], [4.398, 5.262, 10.147], [9.198, 4.488, 9.578], [0.372, 1.834, 11.231], [4.172, 0.146, 9.461], [4.614, 9.376, 12.161], [8.254, 4.912, 12.059], [10.468, 5.96, 11.415], [3.941, 0.283, 12.692], [0.507, 7.462, 11.091], [7.96, 9.428, 8.699], [1.874, 1.828, 11.74], [8.244, 9.857, 11.404], [6.523, 4.466, 6.207], [3.907, 4.44, 6.07], [3.986, 0.092, 6.316], [8.419, 8.788, 10.153], [1.427, 7.761, 6.241], [8.323, 10.082, 7.272], [6.541, 3.014, 12.91], [3.316, 7.878, 15.412], [5.176, 6.732, 6.308], [1.083, 5.178, 8.894], [6.45, 5.825, 8.425], [5.37, 0.556, 8.455], [6.783, 8.075, 17.432], [3.593, 8.122, 12.467], [7.529, 4.276, 22.688], [4.206, 5.738, 18.663], [4.003, 9.844, 20.104], [6.807, 1.946, 15.469], [7.53, 8.057, 24.067], [0.535, 6.81, 22.486], [4.03, 4.282, 22.698], [5.78, 5.392, 22.971], [4.028, 8.06, 24.073], [0.672, 5.329, 18.829], [5.78, 0.148, 22.98], [0.53, 4.281, 22.697], [9.279, 1.511, 24.46], [9.198, 5.851, 20.834], [2.279, 1.516, 24.467], [4.029, 2.812, 24.091], [5.78, 1.513, 24.458], [2.483, 4.282, 18.778], [6.157, 4.535, 19.137], [2.504, 2.518, 17.462], [2.28, 9.208, 24.504], [2.28, 3.96, 24.51], [0.284, 7.468, 15.194], [8.772, 0.558, 17.214], [9.276, 3.956, 24.509], [0.532, 9.535, 22.688], [4.022, 1.563, 22.504], [5.538, 8.232, 20.482], [2.278, 6.766, 24.451], [2.32, 0.275, 20.902], [7.528, 1.558, 22.502], [7.165, 6.469, 18.755], [1.547, 3.054, 20.004], [7.274, 3.142, 19.953], [8.312, 3.754, 14.602], [7.651, 7.472, 20.46], [9.521, 8.311, 20.396], [4.018, 6.811, 22.487], [0.407, 6.739, 20.3], [0.532, 8.058, 24.072], [5.782, 9.204, 24.499], [2.28, 0.154, 22.985], [7.53, 9.531, 22.681], [6.492, 4.086, 17.131], [9.266, 0.702, 20.593], [4.028, 9.535, 22.688], [0.494, 6.358, 17.065], [0.53, 2.811, 24.092], [7.338, 1.245, 20.157], [9.281, 6.761, 24.439], [0.751, 1.404, 20.44], [9.28, 5.392, 22.971], [2.279, 5.398, 22.976], [4.106, 6.784, 20.41], [5.709, 0.36, 20.834], [5.783, 3.958, 24.51], [6.196, 6.591, 16.082], [6.377, 1.288, 18.149], [5.778, 6.764, 24.438], [0.531, 1.563, 22.505], [7.53, 2.809, 24.088], [4.509, 3.335, 18.817], [0.728, 0.639, 18.55], [9.278, 9.201, 24.497], [6.589, 9.752, 16.212], [7.673, 5.164, 15.833], [9.281, 0.148, 22.98], [2.341, 5.628, 20.755], [7.528, 6.805, 22.484], [4.784, 2.668, 16.889], [0.494, 7.84, 18.377], [3.175, 3.956, 14.066], [1.996, 7.641, 13.909], [2.824, 8.26, 20.121], [2.814, 5.609, 13.407], [4.154, 6.398, 16.612], [8.277, 6.858, 14.337], [4.479, 1.041, 15.978], [4.27, 4.093, 15.48], [7.184, 7.365, 12.633], [5.977, 8.993, 12.899], [1.907, 10.484, 16.33], [3.401, 0.245, 18.438], [9.3, 5.436, 16.758], [3.841, 9.667, 16.337], [5.789, 5.542, 20.871], [5.891, 5.624, 12.574], [2.274, 5.449, 16.877], [9.69, 9.485, 18.495], [1.829, 3.302, 14.526], [3.969, 6.239, 11.769], [7.194, 0.739, 16.728]]}, "structure_after_r2SCAN": {"cell_angstrom": [10.5, 10.5, 30.0], "elements": "O O Si Si Si Si O Si O O O Si O O O O O O O O Si Si Si Si O O O O O O O Si O O O O O O Si O Si O O O Si Si Si Si O O Si Si Si O O O Si O O O O O O Si Si Si O O O O O O Hf O O O Hf O Hf O O Hf Hf O Hf O O O O Hf O Hf Hf O O O O O O O O O O O O O O O O Hf O O Hf Hf O Hf O O O O Hf Hf Hf O Hf Hf Hf Hf O O O O O O Hf O O O O Hf Hf O O Hf O V In O O In O O O In O O O O In O O O In O In V", "tags": "0100001111100111010100100100001000100110110110111110111110110001001100001121112222212221222111221122212121111112122221121212122112112221121121211111111111111111111111", "positions_angstrom": [[1.488, 1.186, 7.289], [3.902, 1.498, 10.333], [5.208, 3.607, 6.633], [2.001, 6.512, 8.854], [0.108, 1.765, 7.984], [2.524, 10.424, 7.063], [10.143, 3.301, 11.64], [8.96, 10.559, 12.67], [3.892, 3.05, 12.709], [4.76, 8.571, 17.495], [8.239, 1.3, 13.407], [10.142, 4.735, 8.283], [2.964, 9.984, 8.582], [9.986, 8.312, 10.079], [4.694, 9.54, 10.532], [9.084, 9.384, 13.799], [0.076, 7.246, 5.49], [0.74, 8.295, 12.383], [6.92, 10.474, 6.502], [7.53, 9.402, 18.845], [5.449, 0.636, 6.836], [6.545, 5.991, 6.775], [6.717, 4.441, 11.97], [3.738, 6.014, 6.498], [5.057, 3.62, 8.25], [6.531, 3.942, 10.449], [7.717, 6.801, 6.019], [5.443, 2.107, 6.156], [2.614, 6.814, 5.665], [1.752, 9.341, 6.131], [2.003, 7.163, 10.339], [5.653, 4.68, 9.313], [9.348, 0.839, 7.474], [1.266, 7.563, 7.858], [7.529, 7.592, 10.661], [9.539, 5.99, 7.463], [3.376, 6.123, 8.083], [8.678, 8.447, 16.377], [9.534, 4.706, 11.132], [9.103, 8.836, 6.604], [2.053, 1.217, 17.578], [0.216, 1.686, 9.606], [10.342, 3.314, 7.503], [10.328, 0.665, 12.088], [7.576, 2.614, 14.041], [9.23, 7.217, 6.419], [3.416, 1.717, 11.873], [9.208, 8.166, 14.877], [4.391, 5.256, 10.142], [9.178, 4.521, 9.563], [0.356, 1.908, 11.216], [4.172, 0.146, 9.461], [4.58, 9.464, 12.168], [8.225, 5.031, 12.016], [10.484, 5.98, 11.385], [3.852, 0.352, 12.668], [0.488, 7.487, 11.056], [7.96, 9.428, 8.699], [1.862, 1.999, 11.701], [8.244, 9.976, 11.334], [6.523, 4.466, 6.207], [3.907, 4.44, 6.07], [3.986, 0.092, 6.316], [8.408, 8.835, 10.154], [1.427, 7.761, 6.241], [8.323, 10.082, 7.272], [6.529, 3.164, 12.932], [3.262, 8.137, 15.316], [5.176, 6.732, 6.308], [1.083, 5.178, 8.894], [6.45, 5.825, 8.425], [5.37, 0.556, 8.455], [6.747, 8.308, 17.283], [3.59, 8.185, 12.434], [7.427, 4.764, 22.622], [4.1, 6.096, 18.605], [3.913, 10.286, 20.128], [6.855, 2.146, 15.434], [7.428, 8.545, 24.001], [0.433, 7.298, 22.42], [3.928, 4.77, 22.632], [5.678, 5.881, 22.905], [3.926, 8.548, 24.007], [0.602, 5.673, 18.8], [5.678, 0.636, 22.914], [0.428, 4.769, 22.631], [9.178, 1.999, 24.394], [9.096, 6.272, 20.761], [2.177, 2.004, 24.401], [3.928, 3.3, 24.025], [5.678, 2.001, 24.391], [2.424, 4.622, 18.692], [6.043, 4.94, 19.08], [2.465, 2.826, 17.413], [2.178, 9.696, 24.438], [2.178, 4.448, 24.444], [0.24, 7.612, 15.114], [8.773, 0.802, 17.13], [9.174, 4.444, 24.443], [0.431, 10.023, 22.621], [3.92, 2.051, 22.438], [5.427, 8.67, 20.397], [2.176, 7.254, 24.385], [2.214, 0.727, 20.846], [7.426, 2.046, 22.436], [7.072, 6.783, 18.677], [1.461, 3.462, 19.947], [7.204, 3.621, 19.932], [8.371, 3.908, 14.553], [7.533, 7.854, 20.364], [9.434, 8.724, 20.355], [3.916, 7.299, 22.421], [0.316, 7.13, 20.239], [0.43, 8.546, 24.006], [5.68, 9.692, 24.433], [2.178, 0.642, 22.919], [7.428, 10.019, 22.615], [6.417, 4.341, 17.102], [9.155, 1.143, 20.508], [3.926, 10.023, 22.622], [0.385, 6.631, 17.042], [0.428, 3.299, 24.026], [7.243, 1.74, 20.153], [9.179, 7.249, 24.373], [0.648, 1.831, 20.376], [9.178, 5.88, 22.905], [2.177, 5.886, 22.91], [3.99, 7.214, 20.327], [5.62, 0.822, 20.781], [5.681, 4.446, 24.444], [6.167, 6.776, 15.956], [6.37, 1.64, 18.13], [5.676, 7.252, 24.372], [0.43, 2.051, 22.439], [7.428, 3.297, 24.022], [4.42, 3.685, 18.812], [0.692, 0.985, 18.515], [9.176, 9.689, 24.431], [6.546, 10.042, 16.151], [7.638, 5.318, 15.76], [9.179, 0.636, 22.914], [2.239, 6.087, 20.716], [7.426, 7.293, 22.418], [4.721, 2.917, 16.919], [0.366, 8.161, 18.303], [3.168, 4.056, 14.02], [1.967, 7.719, 13.853], [2.734, 8.704, 20.032], [2.771, 5.69, 13.349], [4.108, 6.654, 16.504], [8.274, 6.946, 14.263], [4.477, 1.319, 15.938], [4.224, 4.298, 15.439], [7.112, 7.492, 12.638], [5.948, 9.144, 12.929], [1.878, 10.772, 16.305], [3.393, 0.608, 18.394], [9.216, 5.64, 16.735], [3.796, 9.941, 16.233], [5.707, 6.008, 20.797], [5.854, 5.735, 12.527], [2.183, 5.746, 16.806], [9.629, 9.849, 18.501], [1.827, 3.402, 14.494], [3.924, 6.314, 11.703], [7.173, 0.99, 16.72]]}, "run_times": ["melt and quench of 2 cells with the learned potential PET-MAD, 64 runs (166 atoms): 2,128 to 5,548 s each on 4 vCPUs (AMD EPYC, Intel Xeon).", "r²SCAN relaxation, 127 runs (166 atoms): 118 to 1,987 s each on 16 vCPUs (AMD EPYC, Intel Xeon).", "HSE06 single point, 4 runs (166 atoms): 522 to 996 s each on 16 vCPUs (AMD EPYC, Intel Xeon)."]}